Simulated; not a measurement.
{"formula": "TlPbIrO4", "space_group": "Imma", "property": "optical response and colour of a metal", "method": {"name": "r²SCAN", "program": "dft", "known_error": "In our tests on 21 metals, its reflectance near 633 nm missed the measured one by 4 percentage points in the median, but by 19 to 28 in copper, TiN and AuAl₂, and in an earlier test by 38 in VN."}, "notes": ["The spectrum is that of independent particles, without local fields or spin–orbit coupling. The free electrons' damping isn't calculated, but taken as 0.1 eV. The transitions between bands are smeared by 0.1 eV, and their lifetimes, which would smooth peaks and dips, are left out.", "A reflectance is a flat surface's at normal incidence, and the colour is that of its mirror reflection in daylight. They and ε are means over polarisations. The film is free-standing and has that mean ε, and the sunlight is AM1.5G. The sphere is far smaller than the wavelength, and a value for a range is a mean over photon energy. The dip is the lowest clear local minimum from 390 to 750 nm, and its place is only rough."], "caution": "Some of these results are doubtful; see the notes after them.", "values": {"unscreened_plasma_energy_of_free_electrons_eV": null, "polarisation_of_plasmon_and_onset": "none, as they are those of the mean ε", "lowest_plasmon_eV": null, "interband_onset_eV": null, "reflectance_percent": {"450 nm": 20, "550 nm": 18, "633 nm": 15, "650 nm": 14}, "permittivity_at_633_nm": {"ε1": 3.1, "ε2": 2.2}, "dip_in_reflectance": {"wavelength_nm": 660, "reflectance_percent": 14}, "interband_ε2": {"0.5 eV": 36, "0.75 eV": 19, "1 eV": 21, "1.25 eV": 13, "1.5 eV": 4.4, "2 eV": 2.5, "3 eV": 3.2, "5 eV": 4.6}, "colour_CIELAB": {"L*": 49, "a*": -1, "b*": -4, "C*": 4}, "sunlight_absorbed_by_an_opaque_piece_percent": 64, "daylight_through_a_10_nm_film_percent": 72, "width_of_hyperbolic_range_eV": 0.03, "absorption_of_a_small_sphere_in_water_um2_per_um3": {"400 to 700 nm": 13, "700 to 1350 nm": 18}, "mean_interband_ε2_from_800_to_2500_nm": 18}, "structure": {"cell": {"a": 6.35, "b": 7.53, "c": 9.365}, "sites": [["Tl", "4e", 0, 0.25, 0.644], ["Pb", "4a", 0, 0, 0], ["Ir", "4c", 0.25, 0.25, 0.25], ["O", "8h", 0, 0.0856, 0.2465], ["O", "8i", 0.2357, 0.25, 0.0398]], "relaxed_in": "r²SCAN", "starting_structure": "a calculated one from the Alexandria database"}, "ground_state": {"method": "r²SCAN", "program": "dft", "energy_above_hull_meV_per_atom": 90, "magnetic_order": "none"}, "notes_on_the_results": {"notes": ["In this method it is a semimetal, whose few free carriers depend on how the Fermi level is smeared. Their plasma energy comes out about 1.1 eV (0.7 along a, 1.0 along b and 1.4 along c), which is too rough to count as a value, and the plasmon gets none either.", "Up to 8 eV, the mean ε₂ of the transitions between bands has a local peak of 5.8 at 5.8 eV. It is already over 1 at 0.3 eV, the lowest energy that is looked at, so no onset is given.", "Between 0.5 and 5 eV, a small sphere of it in water absorbs with its most prominent peak at 1.67 eV, where its cross-section for each volume is 44 μm² per μm³ and ε is −3.7 + 1.8i for the polarisation that absorbs most. The sphere's plasmon needs ε₁ near −3.5 and a small ε₂.", "From 0.41 eV to 1.12 eV, ε₁ is negative for one polarisation and positive for another, and that is the widest of several such stretches. But to count as hyperbolic it has to be larger in size than ε₂ in both, and no such range is 0.05 eV wide. Within that stretch it comes nearest at 0.68 eV, where ε is 5.6 + 16i along a, 3.0 + 16i along b and −11 + 33i along c.", "The remaining notes are on the crystal's structure and ground state.", "The ground state's bands, in r²SCAN, touch or overlap only slightly, and that functional can close a real gap."]}, "run_times": {"this_property": ["r²SCAN single point with independent-particle optics (14 atoms, 288 k-points, 144-point k-mesh for the optics, 147 bands, k·p interpolation between the k-points): 1.9 min on 4 vCPUs (Intel Xeon)."]}}